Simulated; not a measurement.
{"formula": "Be4Te3Se", "space_group": "P-4m2", "property": "point defect", "of": {"defect": "N on Te's site", "site": ["Te", "2f", 0.5, 0.5, 0.2595]}, "method": {"name": "HSE06 supercell at one k-point, with the atoms held where r²SCAN left them after a search in PBEsol, and corrected for its size", "program": "VASP 6.6.1, with our DFT code for the band gap and the permittivities, and pydefect 0.10.1 for the correction"}, "notes": ["Only the nearest neighbours are listed, so longer bonds may be left out.", "The remaining notes are on the crystal's structure and ground state.", "The gap in r²SCAN is typically 20 to 30% too narrow, by our tests.", "With spin–orbit coupling a gap in r²SCAN is usually too narrow, so it needn't be nearer the real one than the gap without."], "caution": "Some of these results are doubtful; see the notes after them.", "values": {"host_band_gap_eV": 2.63, "stable_charges": [0, -1], "transition_levels": [{"charges": "0/-1", "above_valence_band_eV": 0.1, "below_conduction_band_eV": 2.53, "kind": "shallow acceptor"}]}, "structure": {"cell": {"a": 3.92, "c": 11.049}, "sites": [["Be", "2g", 0, 0.5, 0.13], ["Be", "2g", 0, 0.5, 0.6103], ["Te", "1a", 0, 0, 0], ["Te", "2f", 0.5, 0.5, 0.2595], ["Se", "1d", 0, 0, 0.5]], "relaxed_in": "r²SCAN", "starting_structure": "a calculated one, made by putting other elements into a structure from the Materials Project or the Crystallography Open Database and relaxing it with the learned potential PET-OMat"}, "ground_state": {"method": "r²SCAN", "program": "our DFT code", "energy_above_hull_meV_per_atom": 28, "magnetic_order": "none"}, "notes_on_the_results": {"notes": ["Charges from +1 to −1 were calculated, in a supercell of 64 atoms whose images lie 11.1 Å apart. There, at one mean-value k-point, away from Γ, VASP relaxed eight defect structures with PBEsol, and then, with r²SCAN, the best at each charge that the defect held. A relaxation stops, often at its first step in the second functional, once it is predicted to gain under 4 meV more in the first or 8 meV in the second, and that gain is counted. One that runs out of steps may have up to 50 meV left. The size correction (after Kumagai and Oba) uses a static permittivity of 8.1 to 8.2 by axis. Of two sites it is on the one that is lowest at a charge of −1, by 0.01 eV in PBEsol. Its other charges were started only there, and on another site its levels may differ.", "VASP then ran HSE06 on two of the defect's structures and on the perfect cell, with the atoms held. Those are the states that were stable in r²SCAN or might become so, and the hybrid hasn't tested any other charge. The valence-band top is the perfect cell's highest level, moved by r²SCAN's step from its k-point to the true top, and the gap of 2.6 eV is HSE06's by our DFT code. These values leave out spin–orbit coupling, which narrows the ground state's gap by 0.28 eV.", "As the Fermi level rises through the gap, the defect's charge goes from 0 to −1. (0/−1) is shallow: no deeper state of its hole was found, and a hydrogen-like model with a calculated band mass of 0.48 free-electron masses binds it by roughly 0.098 eV. No positive state was found to be stable in the gap.", "Counting from the valence-band top, the study from r²SCAN's energies, in the same gap, has (0/−1) shallow, about 0.098 eV from the valence-band top by a hydrogen-like model.", "At a charge of −1, it has 4 Be at 1.71 Å, where Te had 4 Be at 2.43 Å, and 4 Be atoms have moved 0.7 Å towards the defect's site.", "In HSE06 some of the charge is in a band at a charge of 0, so that state is left out.", "These further numbers aren't settled. A state at a charge of 0 isn't counted, since some of the charge is in a band. If it is counted, then by HSE06's own states, at 0 and −1, (0/−1) lies 0.20 eV above the valence-band top. The energy of so spread a hole depends on the cell. At its one k-point, the perfect crystal's highest filled level lies 0.20 eV below the valence-band top, and the hole gains up to 0.10 eV by exchange with itself.", "A shallow level's depth isn't the hybrid's own, since the model takes its mass and permittivity from the study in r²SCAN. HSE06 often makes so wide a gap too narrow, by a few tenths of an eV or, in the widest, by over 2 eV, so levels may lie further from one edge or both than is given, and one just inside the true gap may be missed."], "on_the_method": {"known_error": "Only two deep acceptors' levels were checked, which were 0.06 and 0.13 eV deeper than measured."}}, "run_times": {"this_property": ["Our DFT code, r²SCAN single point (8 atoms, 50 k-points): 6 s on 4 vCPUs (AMD EPYC).", "Our DFT code, HSE06 single point with band energies (8 atoms, 50 k-points, bands at 3 k-points): 40 s on 16 vCPUs (AMD EPYC).", "Our DFT code, r²SCAN single point with band energies (8 atoms, 128 k-points, bands at 4 k-points): 10 s on 4 vCPUs (AMD EPYC).", "Our DFT code, r²SCAN DFPT Γ-point phonons, permittivity and Born charges with their ground state (8 atoms, 100 k-points, further k-points of its own for the field's response): 30 s on 16 vCPUs (AMD EPYC).", "pydefect, finite-size charge corrections, 8 runs: 3 s each on 4 vCPUs (AMD EPYC), summing to 24 s.", "Its runs, timed or not, include those on the perfect crystal, and the semilocal search for the defect's structures."]}}